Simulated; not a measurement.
{"formula": "Y2MgCo9", "space_group": "R3m", "property": "magnetic ground state among collinear orders", "method": {"name": "r²SCAN", "program": "dft", "known_error": "On metals of V to Ni other than oxides and halides in our tests, it told rightly whether a magnet has a net moment or is an antiferromagnet in 82 of 96, made strong magnets' net moments 14% too large on average, and gave moments to 13 of 22 that have no magnetic order. Its competing phases and elements may have used any of our builds. Put on one zero, their energies agreed within 0.13 meV per atom in nine of ten, but about one magnetic run in fifty ended in another state."}, "notes": ["The moments are spins alone, and a site's is that within a sphere whose radius is about 0.4 of its atom's shortest bond.", "A label such as Y1 counts that element's sites, in the structure's order.", "Moments that are too large can reverse the polarisation's sign, as they do in iron.", "r²SCAN puts the magnetic metals Cr, Fe and Co too low in energy beside many of their compounds, so one that has been made can seem unstable, most of all where that element is among its competing phases.", "In our tests r²SCAN made most magnetic metals' net moments too large, a few by over half. A weak moment can be several times too large, and even a large one may not be real."], "caution": "Some of these results are doubtful; see the notes after them.", "values": {"magnetic_order": "ferromagnetic", "kind_of_order_is_decided_in_this_method": true, "net_moment_μB_per_formula_unit": 13.58, "magnetisation_T": 0.93, "site_moments_μB": {"Y1": -0.29, "Y2": -0.23, "Mg": -0.1, "Co1": 1.89, "Co2": 1.83, "Co3": 1.83, "Co4": [1.84, 1.81], "Co5": [1.76, 1.72]}, "spin_polarisation_at_fermi_level_percent": -44, "list_of_orders": [{"order": "parallel spins", "energy_meV_per_magnetic_atom": 0}, {"order": "spins opposed in none of the Co1–Co5 pairs at 2.38 Å, none of the Co3–Co5 pairs at 2.41 Å, none of the Co1–Co5 pairs at 2.42 Å, none of the Co3–Co4 pairs at 2.42 Å, none of the Co2–Co5 pairs at 2.43 Å and all of the Co2–Co4 pairs at 2.47 Å", "energy_meV_per_magnetic_atom": 51}, {"order": "spins opposed in none of the Co1–Co5 pairs at 2.38 Å, none of the Co3–Co5 pairs at 2.41 Å, none of the Co1–Co5 pairs at 2.42 Å, none of the Co3–Co4 pairs at 2.42 Å, all of the Co2–Co5 pairs at 2.43 Å and none of the Co2–Co4 pairs at 2.47 Å", "energy_meV_per_magnetic_atom": 74}, {"order": "spins opposed in all of the Co1–Co5 pairs at 2.38 Å, all of the Co3–Co5 pairs at 2.41 Å, all of the Co1–Co5 pairs at 2.42 Å, none of the Co3–Co4 pairs at 2.42 Å, none of the Co2–Co5 pairs at 2.43 Å and none of the Co2–Co4 pairs at 2.47 Å", "energy_meV_per_magnetic_atom": 89}]}, "structure": {"cell": {"a": 4.987, "c": 23.626}, "sites": [["Y", "3a", 0, 0, 0], ["Y", "3a", 0, 0, 0.1479], ["Mg", "3a", 0, 0, 0.2867], ["Co", "3a", 0, 0, 0.4766], ["Co", "3a", 0, 0, 0.6458], ["Co", "3a", 0, 0, 0.8124], ["Co", "9b", 0.1655, 0.8345, 0.5606], ["Co", "9b", 0.1668, 0.8332, 0.3958]], "relaxed_in": "r²SCAN", "starting_structure": "a guess, made by putting other elements into another crystal's structure, and relaxing or resizing it with learned potentials"}, "ground_state": {"method": "r²SCAN", "program": "dft", "energy_above_hull_meV_per_atom": 15}, "notes_on_the_results": {"notes": ["By their coarse meshes of k-points, the list's energies can be several meV off.", "The polarisation is averaged over about 0.1 eV, and is negative since it favours the minority spin.", "The opposed moments on Y are too small to count in the order's name, and over 0.5 μB they would make it ferrimagnetic.", "This is the lowest state found from 45 collinear starts. The list's distances and energies, per Co, are from rougher runs with fewer k-points, on the structure relaxed from parallel spins. With the two compared states relaxed and with the full k-points, the best other state lies 43 meV per Co higher. The list leaves out further states, from +84 up.", "In its magnetic order, a distortion strains the crystal by up to 1.6% and shifts atoms by up to 0.04 Å, which is averaged out in the structure that is given.", "The search for the ground state has two passes, and its times and messages cover both. That descent is used where it ends clearly lower. The competing phases had no such descent, so a magnetic one may have a lower state too, which would raise the crystal against it. Other runs, those with parallel spins too, may have ended in higher fillings of the orbitals with no warning, so the differences between the magnetic orders can be off either way.", "The filling of the orbitals can lower the symmetry, and so split sites and k-points that would be equivalent. The space group, polarity and names of k-points here are those of the structure with any slight distortion averaged out. To within 0.01 Å, the relaxed atoms themselves have the space group Cm."]}}